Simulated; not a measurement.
{"formula": "KNaCrO4", "space_group": "P3m1", "property": "refractive index and optical absorption", "method": {"name": "r²SCAN by independent particles, moved to HSE06's gap, without excitons, local fields, phonons or spin–orbit coupling", "program": "dft", "known_error": "In our tests on 54 crystals with direct gaps over 1.2 eV, it missed the refractive index measured below the gap by 3% on average, while Abbe numbers were about a quarter too high, and absorption near the edge was often only half the measured."}, "notes": ["The chromate ion also absorbs light below this gap, by an excitation within the ion, so the gap is no edge of absorption. The onsets and the Abbe number are then too high, and the index too low.", "The onsets share the error of HSE06's gap. We have no test on chromates, and in our tests on 35 oxides of other early transition metals with wide gaps, HSE06 lay 1.0 eV above the measured edge of absorption on average.", "The remaining notes are on the crystal's structure and ground state.", "In a chromate or an alkali metal's vanadate, the gap in r²SCAN can be too wide, as four were by 15 to 23% in our tests."], "values": {"refractive_index_at_long_wavelengths": 1.85, "electronic_permittivity": 3.44, "refractive_index_at_589_nm": 1.91, "refractive_index_at_589_nm_by_polarisation": {"across c": 1.9, "along c": 1.94}, "birefringence_at_long_wavelengths": 0.041, "birefringence_at_589_nm": 0.045, "abbe_number": 19, "onset_of_direct_absorption_at_1_per_μm_eV": 4.52, "onset_above_band_gap_eV": 0.07, "onset_of_direct_absorption_at_10_per_μm_eV": 4.62, "direct_absorption_at_589_nm_per_μm": 0, "efficiency_of_an_ideal_solar_cell_0.5_μm_thick_by_direct_absorption_percent": 0.0}, "structure": {"cell": {"a": 5.757, "c": 7.346}, "sites": [["K", "1a", 0, 0, 0], ["K", "1b", "1/3", "2/3", 0.3458], ["Na", "1a", 0, 0, 0.5003], ["Na", "1c", "2/3", "1/3", 0.6892], ["Cr", "1b", "1/3", "2/3", 0.7789], ["Cr", "1c", "2/3", "1/3", 0.2202], ["O", "1b", "1/3", "2/3", 0.999], ["O", "1c", "2/3", "1/3", -0.0019], ["O", "3d", 0.1788, 0.8212, 0.6997], ["O", "3d", 0.8207, 0.1793, 0.2997]], "relaxed_in": "r²SCAN", "starting_structure": "a calculated one, made by putting other elements into a structure from the Materials Project or the Crystallography Open Database and relaxing it with the learned potential PET-OMat"}, "ground_state": {"method": "r²SCAN", "program": "dft", "energy_above_hull_meV_per_atom": 18, "magnetic_order": "none"}, "notes_on_the_results": {"notes": ["Every transition is moved up by 1.18 eV, which makes the least direct gap 4.50 eV, as in HSE06. The band gap in HSE06 is 4.45 eV, and without phonons nothing is absorbed between the two.", "The transition across r²SCAN's least direct gap, at M, is forbidden or nearly so: its Kane energy 2|p|²/m is under 0.01 eV. The first transition at that point whose mean Kane energy is 1 eV or more lies 2.27 eV higher.", "The polarisations' onsets lie close together: their spread, from where one reaches 1 per μm to where all do, is 0.07 eV.", "Up to 11 eV, the mean ε₂, smoothed by 0.1 eV, has 5 peaks, of which the lowest in energy and the most prominent are 8.0 at 4.8 eV, 5.3 at 6.8 eV, 5.8 at 8.0 eV and 3.4 at 9.9 eV."]}, "run_times": {"this_property": ["HSE06 single point with band energies (14 atoms, 36 k-points, bands at 5 k-points): 54 s on 16 vCPUs (AMD EPYC).", "r²SCAN single point with independent-particle optics (14 atoms, 100 k-points, 111 bands, k·p interpolation between the k-points): 56 s on 4 vCPUs (Intel Xeon).", "r²SCAN single point with independent-particle optics (14 atoms, 100 k-points, 1 k-point for the optics, 34 empty bands): 13 s on 4 vCPUs (AMD EPYC).", "Together these used 19 vCPU-minutes."]}}